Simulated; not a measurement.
{"formula": "ZnWO4", "space_group": "P2/c", "property": "the gap and the moments in a hybrid functional", "method": {"name": "a hybrid functional, starting from the crystal as relaxed in r²SCAN", "program": "dft", "settings": {"hybrid": "PBE0"}, "run_in": "PBE0", "as_run": ["The DFT code calculated the crystal as relaxed in r²SCAN, with no atom moved, in PBE0, which has 25% exact exchange at every range, with the rest of exchange and correlation from PBE."], "in_general": "Bands and any moments are made self-consistent in the hybrid from the ground state's magnetic order, with atoms held and without spin–orbit coupling. The less a crystal screens, the more exact exchange it needs. In our tests against 125 nonmagnetic solids' measured gaps, HSE06 was mostly nearer where PBE0 gave under 5 eV, which averaged 0.5 too wide. PBE0 was nearer above. Beyond 6.5 eV both fell short. The DFT code gives the levels and the moments, and our own scripts find the band edges among them."}, "notes": ["The DFT code calculated the crystal as relaxed in r²SCAN, with no atom moved, in PBE0, which has 25% exact exchange at every range, with the rest of exchange and correlation from PBE."], "values": {"band_gap_by_PBE0_in_eV": 5.17}, "structure": {"cell": {"a": 4.675, "b": 5.725, "c": 4.912, "beta": 90.57}, "sites": [["Zn", "2e", 0, 0.1797, 0.25], ["W", "2f", 0.5, 0.683, 0.25], ["O", "4g", 0.2438, 0.124, 0.5969], ["O", "4g", 0.2832, 0.394, 0.0635]], "relaxed_in": "r²SCAN", "starting_structure": "a measured one from the Crystallography Open Database"}, "notes_on_the_results": {"notes": ["Band gap (PBE0): 5.17 eV, indirect, from a point near k = (0.01, 0.17, 0.28) to the zone-boundary point k = (0, 0.5, 0). The least direct gap is 5.19 eV, at the zone-boundary point k = (0, 0.5, 0). r²SCAN's own gap is 3.29 eV, and its least direct gap is 3.34 eV. Here k is in the reciprocal axes of the conventional cell."]}, "run_times": {"this_calculation": ["PBE0 single point with band energies (12 atoms, 48 k-points, bands at 8 k-points): 48 s on 16 vCPUs (AMD EPYC)."]}}